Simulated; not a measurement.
{"formula": "Li3Zn2SbO6", "space_group": "C2/m", "property": "point defect", "of": {"defect": "Zn on Li's site", "site": ["Li", "4g", 0, 0.329, 0]}, "method": {"name": "HSE06 supercell at one k-point, with the atoms held where r²SCAN left them after a search in PBEsol, and corrected for its size", "program": "VASP 6.6.1, with our DFT code for the band gap and the permittivities, and pydefect 0.10.1 for the correction"}, "notes": ["Charges from +1 to −1 were calculated, in a supercell of 96 atoms whose images lie 10.4 Å apart. There, at one mean-value k-point, away from Γ, VASP relaxed twelve defect structures with PBEsol, and then, with r²SCAN, the best at each charge that the defect held. A relaxation stops, often at its first step in the second functional, once it is predicted to gain under 4 meV more in the first or 8 meV in the second, and that gain is counted. One that runs out of steps may have up to 50 meV left. The size correction (after Kumagai and Oba) uses a static permittivity of 14 to 25 by axis. Of two sites it is on the one that is lowest at a charge of +1, by 0.02 eV in PBEsol. Its other charges were started only there, and on another site its levels may differ.", "VASP then ran HSE06 on three of the defect's structures and on the perfect cell, with the atoms held. Those are the states that were stable in r²SCAN or might become so, and the hybrid hasn't tested any other charge. The valence-band top is the perfect cell's highest level, moved by r²SCAN's step from its k-point to the true top, and the gap of 4.5 eV is HSE06's by our DFT code. These values leave out spin–orbit coupling, which hardly changes the ground state's gap.", "Only the nearest neighbours are listed, so longer bonds may be left out.", "The remaining notes are on the crystal's structure and ground state.", "The gap in r²SCAN is typically 20 to 30% too narrow, by our tests."], "caution": "Some of these results are doubtful; see the notes after them.", "values": {"host_band_gap_eV": 4.55, "stable_charges": null, "transition_levels": [{"charges": "+1/-1", "above_valence_band_eV": null, "below_conduction_band_eV": null}]}, "structure": {"cell": {"a": 5.246, "b": 9.035, "c": 5.181, "beta": 110.21}, "sites": [["Li", "2a", 0, 0, 0], ["Li", "4g", 0, 0.329, 0], ["Zn", "4h", 0, 0.1664, 0.5], ["Sb", "2d", 0, 0.5, 0.5], ["O", "4i", 0.263, 0, 0.7284], ["O", "8j", 0.235, 0.3425, 0.7356]], "relaxed_in": "r²SCAN", "starting_structure": "a calculated one from the Materials Project"}, "ground_state": {"method": "r²SCAN", "program": "our DFT code", "energy_above_hull_meV_per_atom": 13, "magnetic_order": "none"}, "notes_on_the_results": {"notes": ["As the Fermi level rises through the gap, the defect's charge seems to go from +1 to −1. (+1/−1) isn't settled: at a charge of 0, the study in r²SCAN, with self-interaction taken out, traps its electron, and the hybrid binds it less than that study does, and by under 0.6 eV if at all, on a structure from that study. Whatever that state's energy, the charges +1 and −1 cross 4.34 eV above the valence-band top and 0.21 eV below the conduction-band bottom, so the donor level is at least that deep. The charge of −1 may not be stable at all, since the state at a charge of 0 may lie lower.", "Counting from the valence-band top, the study from r²SCAN's energies, in the same gap, has (+1/0) at 4.09 eV. That study's energy at a charge of 0 isn't plain r²SCAN's, whose self-interaction tends to spread a carrier. The trapped electron's energy is taken from its orbital, as calculated in the same structure without that carrier. Not all of that study's levels are settled.", "At a charge of +1, it has 6 O at 2.09 to 2.16 Å, where Li had 6 O at 2.14 to 2.21 Å. At a charge of −1, it has 6 O at 1.90 to 2.22 Å, where Li had 6 O at 2.14 to 2.21 Å.", "With self-interaction taken out, the study in r²SCAN traps an electron 0.46 eV from the conduction-band bottom, at a charge of 0. Methods can differ by half an eV or more on such a carrier, even on one structure.", "These further numbers aren't settled. A state at a charge of 0 isn't counted, since a carrier is bound less than in r²SCAN with its self-interaction taken out. If it is counted, then by HSE06's own states, at +1, 0 and −1, (+1/0) lies 0.27 eV inside the conduction band.", "No starting structure put a second electron into the first one's distortion, so a state with two may lie lower than any here, which would deepen its level or add one.", "HSE06 often makes so wide a gap too narrow, by a few tenths of an eV or, in the widest, by over 2 eV, so levels may lie further from one edge or both than is given, and one just inside the true gap may be missed."], "on_the_method": {"known_error": "This sort of defect wasn't checked systematically, but donors' levels deeper than 0.1 eV were 0.3 eV from measured ones on average, and anion vacancies' 0.5 eV."}}, "run_times": {"this_property": ["Our DFT code, r²SCAN single point (12 atoms, 100 k-points): 9 s on 4 vCPUs (AMD EPYC).", "Our DFT code, HSE06 single point with band energies (12 atoms, 40 k-points, bands at 2 k-points): 23 s on 16 vCPUs (AMD EPYC).", "Our DFT code, r²SCAN single point with band energies (12 atoms, 180 k-points, bands at 4 k-points): 12 s on 4 vCPUs (AMD EPYC).", "Our DFT code, r²SCAN DFPT Γ-point phonons, permittivity and Born charges with their ground state (12 atoms, 100 k-points, further k-points of its own for the field's response): 21 s on 16 vCPUs (AMD EPYC).", "pydefect, finite-size charge corrections, 16 runs: 2 to 4 s each on 4 vCPUs, summing to 38 s.", "Its runs, timed or not, include those on the perfect crystal, and the semilocal search for the defect's structures."]}}